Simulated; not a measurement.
{"formula": "CaNi6In6", "space_group": "Immm", "property": "plasma frequency and Fermi velocity", "method": {"name": "r²SCAN", "program": "The DFT code and BoltzTraP2 26.3.1", "known_error": "In our tests on 28 metals, its plasma frequencies missed the measured ones by 13% in the median and were mostly too high, most of all in the magnets Fe and FeSn, at 1.7 and 2.6 times the measured."}, "notes": ["BoltzTraP2 interpolated the bands from 9428 irreducible k-points. The sums over the Fermi surface are at 300 K, without spin–orbit coupling. The plasma frequency is Drude's, unscreened. All electrons are taken to have one mean free path λ, which isn't calculated. Correlations that make electrons heavier are left out.", "These are the figures of the magnetic order that is given, and can change much with that order."], "caution": "The crystal's structure or ground state is in some doubt; see the notes after the results.", "values": {"plasma_frequency_eV": 3.72, "rms_fermi_velocity_1e5_m_per_s": 3.73, "resistivity_times_mean_free_path_1e-16_ohm_m2": 15.7, "lowest_plasma_frequency_eV": 2.62, "highest_plasma_frequency_eV": 5.13, "resistivity_times_mean_free_path_along_best_axis_1e-16_ohm_m2": 9.31, "resistivity_times_mean_free_path_along_worst_axis_1e-16_ohm_m2": 25.5, "spin_polarisation_of_current_percent": 2}, "structure": {"cell": {"a": 5.261, "b": 8.885, "c": 9.122}, "sites": [["Ca", "2a", 0, 0, 0], ["Ni", "4h", 0, 0.2596, 0.5], ["Ni", "8k", 0.25, 0.25, 0.25], ["In", "4g", 0, 0.3286, 0], ["In", "4i", 0, 0, 0.3408], ["In", "4j", 0.5, 0, 0.1774]], "relaxed_in": "r²SCAN", "starting_structure": "a calculated one from the Alexandria database"}, "ground_state": {"method": "r²SCAN", "program": "dft", "energy_above_hull_meV_per_atom": 45, "magnetic_order": "ferromagnetic", "kind_of_order_is_decided_in_this_method": false}, "notes_on_the_results": {"notes": ["The plasma frequency is 5.13 eV along b, 2.90 along a and 2.62 along c, with a root mean square of 3.72.", "The resistivity times λ is 9.31 × 10⁻¹⁶ Ω m² along b, 22.5 along a and 25.5 along c, with a harmonic mean of 15.7.", "The mean plasma frequency is 2.66 eV for the majority spin and 2.60 eV for the minority spin, which add in squares. In these sums the two spins have 0.37 and 0.26 states per eV and atom, with root-mean-square velocities of 3.47 and 4.06 × 10⁵ m/s. With one relaxation time, the current's spin polarisation is 2%, in favour of the majority spin.", "The remaining notes are on the crystal's structure and ground state.", "The magnetic order is undecided, since the lowest states are too close to rank with confidence. DFT often gives a metal weak moments that the real one lacks, so this one's may not be real."]}, "run_times": {"this_property": ["r²SCAN single point with band energies, 36 runs (13 atoms, 500 k-points, spin-polarised): from 41 s (bands at 71 k-points) to 81 s (bands at 320 k-points) on 16 vCPUs (AMD EPYC), summing to 38 min.", "BoltzTraP2, band interpolation and Boltzmann transport, 4 runs (13 atoms, 12 bands): from 6 s (71 irreducible k-points) to 15 s (1,220 irreducible k-points) on 4 vCPUs (AMD EPYC), summing to 39 s.", "BoltzTraP2, band interpolation and Boltzmann transport, 2 runs (13 atoms, 12 bands): 44 s (3,357 irreducible k-points) and 4.4 min (9,428 irreducible k-points) on 32 vCPUs.", "Together these used 13 vCPU-hours."]}}